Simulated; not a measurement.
{"material": "amorphous Ge₂₈Sb₇Si₆Te₅₉", "family": "selector and phase-change alloys", "design": {"base": "Te", "second": "Ge", "second_percent": 28, "third": "Sb", "third_percent": 7, "fourth": "Si", "fourth_percent": 6}, "nominal_atomic_percent": {"Ge": 28.0, "Sb": 7.0, "Si": 6.0, "Te": 59.0}, "method": "One cell of this glass, which learned potentials quenched from the melt and DFT then relaxed. One cell's values scatter about the glass's. The melts were cooled under a load, which was chosen to bring six trial glasses near their measured densities. So fast a quench leaves more disorder than a real glass has, and the composition may really crystallise or unmix. VASP then calculated the cells in r²SCAN+rVV10 at one k-point, without spin. A cell counts as relaxed if no force is over 0.15 eV/Å. A learned potential proposes how the ions follow a strain or a field, and directions in which it slides are pinned. That can leave one cell's modulus a fifth too high. The moduli are Voigt's averages, an upper bound. Neighbours are counted within 0.4 Å of the sum of their covalent radii but not across four-membered rings, and their means are over the atoms. The mean bond length averages each kind of bond's median. The formation energy is from the elements' crystals and molecules, whose runs had their own cutoff and k-meshes, with no correction. The electrons' responses are plain r²SCAN's. The spectrum is of independent electrons on a finer mesh, with the empty bands raised by HSE06's shift. Tauc's line is fitted where α is 100,000 to 400,000 per cm. The index is at 1550 nm, from that spectrum alone. The index leaves out the defects' absorption, below the Tauc gap or under 0.25 eV in r²SCAN. A nearly gapless cell's index can be a fifth from the others'.", "check_against_measurements": {"summary": "Against measurements on chalcogenide films and glasses, this method's mean error, and its root-mean-square error in a change, were: density 3% low and 4% (32 cases, and 1 with no value); Young's modulus 14% low and 20% (32 cases); index 7% high and 11% (18 cases); dielectric constant κ 4% high and 24% (8 cases, and 2 with no value); Tauc gap 22% low and 29% (27 cases). Over amorphous materials of all sorts, they were 1% high and 2% for 50 bond lengths, and 1% high and 13% for 53 coordination numbers. Between like materials the Tauc gap did no better than predicting no change. There were too few cases to judge dielectric constant κ. No formation energy or thermal conductivity was compared.", "properties": {"density": {"bar": "met", "least_change_taken_as_resolved": "10%"}, "Young's modulus": {"bar": "missed, with an error in a change of 20%, against a bar of 13% and 44% for predicting no change", "least_change_taken_as_resolved": "22%"}, "refractive index": {"bar": "missed, with an error in a change of 11%, against a bar of 3.5% and 22% for predicting no change", "least_change_taken_as_resolved": "13%"}, "mean bond length": {"bar": "missed, with an error in a change of 2.7% among films, against a bar of 2% and 22% for predicting no change", "least_change_taken_as_resolved": "4%"}, "mean coordination number": {"bar": "missed, with an error in a change of 13% (15% among films), against a bar of 10% and 69% for predicting no change", "least_change_taken_as_resolved": "17%"}}, "failed": {"Tauc gap, between like materials": "an error in a change of 29%, against a bar of 9% and 24% for predicting no change"}}, "atoms_in_the_cell": {"Ge": 28, "Sb": 8, "Si": 6, "Te": 60}, "density_g_per_cm3": 5.332, "youngs_modulus_gpa": 21.956, "mean_coordination": 2.745, "mean_bond_length_angstrom": 2.744, "formation_energy_ev_per_atom": 0.029, "bulk_modulus_gpa": 17.317, "shear_modulus_gpa": 8.519, "failures": [], "structure_from_the_learned_potential": {"cubic_cell_side_angstrom": 14.926, "positions_angstrom": {"Ge": [[11.454, 4.323, 9.161], [0.86, 2.602, 1.288], [8.615, 9.704, 2.86], [7.699, 5.799, 2.79], [12.494, 11.852, 10.022], [8.397, 1.985, 3.929], [9.522, 7.356, 6.234], [11.229, 12.959, 13.433], [14.491, 12.347, 13.462], [0.325, 10.948, 3.694], [7.804, 13.177, 4.165], [1.811, 6.254, 6.882], [6.323, 5.045, 10.604], [4.897, 2.969, 3.025], [12.418, 7.914, 8.746], [10.253, 4.46, 5.62], [4.769, 7.838, 8.379], [12.619, 9.262, 12.597], [5.727, 10.409, 0.756], [3.548, 8.009, 4.149], [9.885, 5.632, 13.65], [1.042, 2.982, 9.995], [14.015, 14.234, 2.238], [11.735, 11.644, 4.09], [5.289, 9.524, 12.127], [1.998, 1.313, 5.003], [6.328, 4.437, 14.477], [4.139, 11.801, 12.594]], "Sb": [[14.274, 1.597, 14.168], [1.783, 10.338, 14.801], [13.88, 5.431, 12.042], [8.364, 8.508, 10.116], [9.72, 0.391, 10.243], [13.241, 7.25, 0.823], [3.568, 12.527, 6.103], [14.219, 13.259, 6.439]], "Si": [[2.172, 14.871, 8.476], [6.9, 9.812, 4.517], [0.869, 4.595, 3.84], [2.378, 5.864, 10.495], [7.252, 3.031, 11.444], [7.453, 12.887, 11.773]], "Te": [[7.748, 8.171, 1.019], [12.834, 4.092, 6.676], [1.041, 14.299, 14.546], [8.654, 0.123, 5.702], [13.911, 10.406, 5.834], [3.095, 8.258, 10.566], [10.758, 2.263, 7.614], [1.595, 11.344, 11.935], [6.14, 10.096, 9.179], [6.875, 7.54, 5.499], [13.407, 11.539, 1.868], [2.015, 0.591, 10.861], [12.313, 14.317, 4.513], [7.577, 10.871, 13.273], [4.021, 8.601, 14.561], [11.468, 7.185, 11.233], [13.173, 13.893, 11.614], [8.01, 5.996, 8.86], [8.631, 4.023, 0.706], [10.748, 5.877, 3.17], [12.407, 4.751, 14.513], [8.545, 12.82, 9.454], [12.123, 0.489, 0.642], [8.958, 14.574, 12.995], [10.094, 9.383, 8.019], [7.195, 1.124, 1.741], [10.712, 8.651, 4.075], [7.372, 11.599, 6.173], [4.698, 10.363, 3.433], [7.219, 1.482, 9.496], [10.604, 10.944, 11.561], [1.116, 5.241, 1.424], [4.099, 4.489, 9.217], [7.15, 3.9, 5.05], [3.174, 1.48, 1.449], [9.364, 12.159, 2.231], [1.84, 12.363, 8.36], [14.094, 9.85, 9.667], [5.167, 13.859, 11.356], [13.234, 2.889, 10.77], [1.811, 4.363, 12.452], [3.886, 12.502, 0.182], [9.694, 3.438, 11.945], [5.59, 2.289, 13.2], [14.582, 6.345, 5.198], [10.816, 2.779, 3.455], [14.524, 2.379, 3.645], [11.141, 8.862, 14.829], [2.746, 8.876, 6.636], [3.052, 3.96, 4.991], [0.242, 6.144, 9.132], [4.96, 5.277, 1.612], [5.648, 14.07, 3.036], [0.382, 1.279, 7.264], [11.736, 13.116, 7.899], [0.156, 7.933, 13.677], [1.365, 8.784, 2.671], [6.415, 6.49, 12.79], [4.232, 0.284, 6.988], [1.734, 13.229, 3.982]]}}, "structure_relaxed_by_dft": {"cubic_cell_side_angstrom": 14.998, "positions_angstrom": {"Ge": [[11.598, 4.365, 9.18], [0.761, 2.57, 1.302], [8.706, 9.809, 2.822], [7.619, 5.883, 2.804], [12.402, 11.856, 9.995], [8.385, 2.082, 3.89], [9.658, 7.442, 6.22], [11.233, 12.948, 13.454], [14.463, 12.381, 13.486], [0.325, 10.856, 3.737], [7.927, 13.282, 4.154], [1.856, 6.264, 6.963], [6.331, 5.092, 10.661], [4.835, 2.977, 2.955], [12.501, 7.988, 8.723], [10.307, 4.483, 5.702], [4.81, 7.9, 8.443], [12.769, 9.379, 12.586], [5.746, 10.613, 0.796], [3.648, 8.088, 4.261], [9.811, 5.791, 13.742], [1.053, 2.978, 10.054], [14.163, 14.111, 2.227], [11.812, 11.708, 4.214], [5.357, 9.653, 12.279], [1.996, 1.223, 5.007], [6.305, 4.512, 14.543], [4.124, 11.917, 12.667]], "Sb": [[14.124, 1.575, 14.3], [1.755, 10.4, 14.875], [13.901, 5.499, 12.124], [8.397, 8.527, 10.118], [9.773, 0.417, 10.289], [13.251, 7.357, 0.805], [3.708, 12.454, 6.208], [14.347, 13.204, 6.58]], "Si": [[2.282, 14.894, 8.521], [7.008, 9.9, 4.516], [0.827, 4.552, 3.931], [2.44, 5.881, 10.564], [7.286, 3.1, 11.528], [7.467, 13.009, 11.778]], "Te": [[7.708, 8.334, 0.978], [12.925, 4.005, 6.689], [0.917, 14.398, 14.493], [8.875, 0.193, 5.589], [13.926, 10.367, 5.848], [3.194, 8.266, 10.675], [10.836, 2.254, 7.703], [1.578, 11.325, 12.059], [6.233, 10.159, 9.171], [6.998, 7.656, 5.585], [13.448, 11.425, 1.939], [2.026, 0.574, 10.901], [12.639, 14.344, 4.603], [7.606, 11.046, 13.365], [4.085, 8.745, 14.655], [11.607, 7.219, 11.22], [13.148, 13.884, 11.579], [7.995, 6.008, 8.871], [8.62, 4.145, 0.718], [10.741, 5.848, 3.177], [12.387, 4.842, 14.553], [8.535, 12.977, 9.432], [12.124, 0.321, 0.828], [9.011, 14.661, 13.016], [10.156, 9.47, 8.073], [7.217, 1.118, 1.713], [10.788, 8.722, 4.041], [7.489, 11.703, 6.178], [4.755, 10.451, 3.51], [7.253, 1.539, 9.586], [10.563, 10.923, 11.613], [0.984, 5.203, 1.518], [4.163, 4.571, 9.184], [7.115, 3.972, 5.019], [3.095, 1.462, 1.371], [9.465, 12.287, 2.215], [2.08, 12.36, 8.527], [14.145, 9.964, 9.62], [5.173, 13.977, 11.397], [13.312, 2.91, 10.839], [1.864, 4.309, 12.458], [3.768, 12.629, 0.194], [9.706, 3.553, 12.035], [5.613, 2.338, 13.283], [14.632, 6.309, 5.33], [10.83, 2.877, 3.459], [14.581, 2.331, 3.722], [11.168, 8.91, 14.755], [2.75, 8.943, 6.733], [3.041, 3.897, 5.038], [0.311, 6.115, 9.185], [4.902, 5.367, 1.574], [5.731, 14.177, 3.071], [0.436, 1.163, 7.293], [11.735, 13.133, 7.823], [0.19, 7.886, 13.808], [1.458, 8.753, 2.717], [6.519, 6.563, 12.827], [4.299, 0.21, 6.958], [1.748, 13.117, 4.104]]}}, "run_times": ["melt and quench on a learned NEP in LAMMPS, and an anneal on PET-MAD-S 1.6, 6 runs (96 to 102 atoms): 1,219 to 1,561 s each on 4 vCPUs (AMD EPYC).", "r²SCAN+rVV10 relaxation in VASP, 6 runs (96 to 102 atoms): 454 to 2,130 s each on 16 vCPUs (AMD EPYC).", "r²SCAN response to a field in VASP, 2 runs (96 to 102 atoms): 1,771 to 4,365 s each on 16 vCPUs (AMD EPYC).", "r²SCAN+rVV10 force constants in VASP, 2 runs (96 to 102 atoms): 554 to 628 s each on 16 vCPUs (AMD EPYC, Intel Xeon).", "r²SCAN+rVV10 elastic constants in VASP, 6 runs (96 to 102 atoms): 783 to 1,331 s each on 16 vCPUs (AMD EPYC, Intel Xeon).", "HSE06 levels in VASP, 4 runs (96 to 102 atoms): 154 to 208 s each on 16 vCPUs (AMD EPYC, Intel Xeon).", "r²SCAN optical spectrum in VASP, 4 runs (96 to 102 atoms): 586 to 1,001 s each on 16 vCPUs (AMD EPYC).", "r²SCAN response to a field in VASP, with no result, 2 runs: 108 to 111 s each on 16 vCPUs (AMD EPYC)."]}